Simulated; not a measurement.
{"formula": "MnIr2Zn", "space_group": "Fm-3m", "property": "magnetic ground state among collinear orders", "method": {"name": "r²SCAN", "program": "dft", "known_error": "On metals of V to Ni other than oxides and halides in our tests, it told rightly whether a magnet has a net moment or is an antiferromagnet in 82 of 96, made strong magnets' net moments 14% too large on average, and gave moments to 13 of 22 that have no magnetic order. Its competing phases and elements may have used any of our builds. Put on one zero, their energies agreed within 0.13 meV per atom in nine of ten, but about one magnetic run in fifty ended in another state."}, "notes": ["The moments are spins alone, and a site's is that within a sphere whose radius is about 0.4 of its atom's shortest bond.", "The values with spin–orbit coupling rest on a further run, with no atom moved and the spins started along c. All the others leave it out.", "Plain r²SCAN's moments in the antiferromagnetic metals that we tested were about right where the measured ones are large, but 1 to 2 μB too high where those are about 2 μB or less. Plain r²SCAN also gives moments, small or large, to many metals that have no magnetic order."], "caution": "Some of these results are doubtful; see the notes after them.", "values": {"magnetic_order": "antiferromagnetic", "kind_of_order_is_decided_in_this_method": true, "net_moment_μB_per_formula_unit": 0.0, "site_moments_μB": {"Mn": [3.49, -3.49], "Ir": [0.13, -0.13]}, "with_spin_orbit": {"sizes_of_spin_moments_μB": {"Mn": 3.47}}, "without_it_on_the_same_k_points": {"sizes_of_spin_moments_μB": {"Mn": 3.49}}, "list_of_orders": [{"order": "the ground state's order (spins opposed in half of the Mn–Mn pairs at 4.24 Å and all at 6.00 Å)", "energy_meV_per_magnetic_atom": -130}, {"order": "parallel spins", "energy_meV_per_magnetic_atom": 0}, {"order": "spins opposed in 2/3 of the Mn–Mn pairs at 4.24 Å and 1/3 at 6.00 Å", "energy_meV_per_magnetic_atom": 6.9}, {"order": "spins opposed in 2/3 of the Mn–Mn pairs at 4.24 Å and none at 6.00 Å", "energy_meV_per_magnetic_atom": 26}]}, "structure": {"cell": {"a": 6.011}, "sites": [["Mn", "4a", 0, 0, 0], ["Ir", "8c", 0.25, 0.25, 0.25], ["Zn", "4b", 0.5, 0.5, 0.5]], "relaxed_in": "r²SCAN", "starting_structure": "a calculated one from the Materials Project"}, "ground_state": {"method": "r²SCAN", "program": "dft", "energy_above_hull_meV_per_atom": 15}, "notes_on_the_results": {"notes": ["By their coarse meshes of k-points, the list's energies can be several meV off.", "Spins are opposed in half of the Mn–Mn pairs at 4.25 Å and in all at 6.01 Å. The spins form alternating (111) layers, 3.5 Å apart.", "This is the lowest state found from four collinear starts. The list's distances and energies, per Mn, are from rougher runs with fewer k-points, on the structure relaxed from parallel spins. With the two compared states relaxed and with the full k-points, this state lies 126 meV per Mn below parallel spins."]}}